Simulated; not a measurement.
{"material": "amorphous Hf₀.₇Lu₀.₃O₁.₈₅ on Si", "family": "amorphous insulators on silicon, germanium and other cubic channels", "design": {"channel": "Si", "host": "Hf", "guest": "Lu", "share": 0.3, "nitrogen": 0}, "what": "one periodic stack of amorphous Hf₀.₇Lu₀.₃O₁.₈₅ and Si(001), with two interfaces", "formula": "Hf28Lu12O90Si88", "method": "A stack is periodic, with two abrupt interfaces on Si(001), and has no native oxide, interlayer, hydrogen or fixed charge. The insulator has just enough extra anions to take the electrons of the faces' cut bonds. The insulator was melted and quenched between the faces by the learned potential PET-MAD, with every mass set to 25 u, under restraints that keep the channel whole, its back bonds free of anions, the anions apart and the film unpolarised. Then r²SCAN relaxed it for up to about eight steps at one k-point, with the channel's inner planes held, and lined up the two sides by the potentials at their atoms. The insulator's edges are medians over 6 cells of the glass alone, which PET-MAD quenched and r²SCAN relaxed. They are from PBE0 with 1/ε∞ of exact exchange, in one snapshot of PET-MAD's zero-point and 300 K vibrations. The channel's edges are HSE06's at r²SCAN's lattice, with the valence edge raised as spin–orbit coupling raises r²SCAN's. The code is our DFT code, but for the channel's lattice and spin–orbit shift and the glass's ε∞, which are VASP's.", "check_against_measurements": {"summary": "This method failed its check, against internal photoemission from one group on 12 channels and photoemission from seven groups on silicon. Between channels, a change in the insulator's conduction edge over the channel's valence edge was 0.68 eV off (root mean square), where 0.5 was allowed and predicting no change gives 0.70. A change of insulator was 0.69 eV off for electrons, against 0.64, and 0.87 for holes, against 0.92. Without silica, both were about twice as far off as predicting no change. Against internal photoemission, the conduction edges of insulators other than silica lay 0.5 eV too low on silicon, on average, and 0.5 eV too high on germanium. Barriers for holes were 0.7 eV too high on average, and Al₂O₃'s and HfO₂'s on silicon 0.9 to 2.3 eV too high. Nine of the alloy channels weren't compared, SiGe among them. The channel's gap, which the barrier for electrons subtracts, is unchecked, as are the density, the permittivity and the bonds.", "properties": {}}, "caveats": ["The potential feels no long-range field, and it sets where the ions near the interface end up, and so the interface's dipole. Melting eight pairs again in r²SCAN moved their mean barriers by up to 0.7 eV, and the standard errors leave that out.", "A stack has a gap if r²SCAN gives it over 0.3 eV at its one k-point. The others are averaged in, and the mean is unsound if they are the majority.", "By our own rule, a cell is partly crystallised if its cations' strongest Bragg peak is over half a perfect crystal's. Glassy ones have 0.15 to 0.4 of it, and some lie between.", "The hybrid's gaps of these glasses can miss those of real films by about 2 eV either way. Silica's is 9.9 eV against a measured 8.9 (Afanas'ev and Stesmans, 2000)."], "against_photoemission": "This very pair wasn't compared. In the check's HfO₂ on Si, the insulator's conduction edge over the channel's valence edge is 0.65 eV below the median of 3 series of measurements (whose values span 0.1 eV), and the barrier for holes is 1.12 eV above the median of 6 series of measurements (whose values span 0.6 eV). In the check's Hf₀.₇Si₀.₃O₂ on Si, the insulator's conduction edge over the channel's valence edge is 0.37 eV below the median of 2 series of measurements (whose values span 0.5 eV), and the barrier for holes is 1.20 eV above the median of 2 series of measurements (whose values span 0.6 eV). In the check's Hf₀.₉Si₀.₁O₂ on Si, the insulator's conduction edge over the channel's valence edge is 0.25 eV below one group's measured value, and the barrier for holes is 0.63 eV above one group's measured value. This design may miss by another amount.", "this_stack": {"electron_barrier_ev": 1.274, "hole_barrier_ev": 3.71, "r2scan_gap_at_one_k_point_ev": 1.272}, "mean_of_all_stacks": {"electron_barrier_ev": 1.491, "hole_barrier_ev": 3.492, "percent_with_a_gap": 100.0}, "partly_crystallised": false, "strongest_bragg_peak_of_the_cations": 0.265, "mean_atom_of_the_channel_faces": {"bonds_to_insulator_anions": 2.0, "bonds_to_insulator_cations": 0.0, "bonds_along_the_face": 0.0, "share_with_under_four_bonds": 0.0}, "largest_force_left_ev_angstrom": 0.074, "quench_ps": 14.1, "structure_from_learned_potential": {"lattice_angstrom": [[10.88, 0.0, 0.0], [0.0, 10.88, 0.0], [0.0, 0.0, 30.246]], "sites_fractional": [["Si", 0.0309, 0.0376, 0.4475], ["Si", 0.2272, 0.2555, 0.4525], ["Si", 0.0201, 0.5175, 0.438], ["Si", 0.2281, 0.7331, 0.4504], ["Si", 0.5271, 0.0276, 0.4539], ["Si", 0.7384, 0.2327, 0.448], ["Si", 0.5516, 0.5112, 0.4559], ["Si", 0.7512, 0.7286, 0.4514], ["Si", 0.1314, 0.3753, 0.399], ["Si", 0.3783, 0.136, 0.4108], ["Si", 0.1318, 0.8826, 0.4053], ["Si", 0.3869, 0.6205, 0.413], ["Si", 0.6347, 0.3772, 0.4033], ["Si", 0.8802, 0.1282, 0.4032], ["Si", 0.6312, 0.8761, 0.41], ["Si", 0.8747, 0.6287, 0.399], ["Si", 0.9998, 0.2524, 0.3577], ["Si", 0.2586, 0.0074, 0.3616], ["Si", 0.005, 0.7586, 0.359], ["Si", 0.2614, 0.5074, 0.3607], ["Si", 0.5003, 0.2532, 0.3612], ["Si", 0.7517, 0.9982, 0.361], ["Si", 0.5017, 0.7516, 0.3639], ["Si", 0.7524, 0.5, 0.3572], ["Si", 0.125, 0.125, 0.3147], ["Si", 0.375, 0.375, 0.3147], ["Si", 0.125, 0.625, 0.3147], ["Si", 0.375, 0.875, 0.3147], ["Si", 0.625, 0.125, 0.3147], ["Si", 0.875, 0.375, 0.3147], ["Si", 0.625, 0.625, 0.3147], ["Si", 0.875, 0.875, 0.3147], ["Si", 0.0, 0.0, 0.2698], ["Si", 0.25, 0.25, 0.2698], ["Si", 0.0, 0.5, 0.2698], ["Si", 0.25, 0.75, 0.2698], ["Si", 0.5, 0.0, 0.2698], ["Si", 0.75, 0.25, 0.2698], ["Si", 0.5, 0.5, 0.2698], ["Si", 0.75, 0.75, 0.2698], ["Si", 0.125, 0.375, 0.2248], ["Si", 0.375, 0.125, 0.2248], ["Si", 0.125, 0.875, 0.2248], ["Si", 0.375, 0.625, 0.2248], ["Si", 0.625, 0.375, 0.2248], ["Si", 0.875, 0.125, 0.2248], ["Si", 0.625, 0.875, 0.2248], ["Si", 0.875, 0.625, 0.2248], ["Si", 0.0, 0.25, 0.1799], ["Si", 0.25, 0.0, 0.1799], ["Si", 0.0, 0.75, 0.1799], ["Si", 0.25, 0.5, 0.1799], ["Si", 0.5, 0.25, 0.1799], ["Si", 0.75, 0.0, 0.1799], ["Si", 0.5, 0.75, 0.1799], ["Si", 0.75, 0.5, 0.1799], ["Si", 0.125, 0.125, 0.1349], ["Si", 0.375, 0.375, 0.1349], ["Si", 0.125, 0.625, 0.1349], ["Si", 0.375, 0.875, 0.1349], ["Si", 0.625, 0.125, 0.1349], ["Si", 0.875, 0.375, 0.1349], ["Si", 0.625, 0.625, 0.1349], ["Si", 0.875, 0.875, 0.1349], ["Si", 0.9977, 0.0028, 0.088], ["Si", 0.2466, 0.2502, 0.0868], ["Si", 0.001, 0.5003, 0.0879], ["Si", 0.2471, 0.7519, 0.0921], ["Si", 0.4985, 0.9963, 0.0895], ["Si", 0.7533, 0.2485, 0.0892], ["Si", 0.5005, 0.4986, 0.0895], ["Si", 0.7498, 0.7484, 0.0873], ["Si", 0.1211, 0.3747, 0.0393], ["Si", 0.3717, 0.1181, 0.0436], ["Si", 0.1287, 0.8772, 0.0458], ["Si", 0.3634, 0.6207, 0.0486], ["Si", 0.629, 0.3751, 0.0449], ["Si", 0.8722, 0.1227, 0.0401], ["Si", 0.6142, 0.8652, 0.0425], ["Si", 0.8797, 0.6276, 0.041], ["Si", 0.9744, 0.2723, 0.993], ["Si", 0.2679, 0.9742, 0.996], ["Si", 0.0313, 0.738, 0.9983], ["Si", 0.2308, 0.5232, 0.997], ["Si", 0.5199, 0.2259, 0.0042], ["Si", 0.7198, 0.0087, 0.9991], ["Si", 0.4613, 0.7528, 0.0], ["Si", 0.7691, 0.4835, 0.9981], ["O", 0.1454, 0.5948, 0.557], ["Lu", 0.4672, 0.633, 0.6101], ["O", 0.8891, 0.176, 0.6661], ["O", 0.5975, 0.4529, 0.7861], ["Hf", 0.2017, 0.5604, 0.801], ["O", 0.8159, 0.3199, 0.5962], ["O", 0.1778, 0.065, 0.8213], ["O", 0.1761, 0.1206, 0.7261], ["O", 0.0484, 0.3197, 0.5635], ["O", 0.0415, 0.2582, 0.8462], ["O", 0.8363, 0.37, 0.7608], ["Hf", 0.4309, 0.3778, 0.7964], ["O", 0.1367, 0.6372, 0.9814], ["Lu", 0.5346, 0.2443, 0.8996], ["Hf", 0.9373, 0.7185, 0.8273], ["O", 0.5182, 0.936, 0.8206], ["Lu", 0.3683, 0.1502, 0.7184], ["Hf", 0.5582, 0.9612, 0.5624], ["O", 0.3254, 0.689, 0.8875], ["O", 0.5566, 0.7166, 0.783], ["O", 0.8736, 0.5494, 0.5693], ["Hf", 0.7183, 0.5589, 0.888], ["Hf", 0.2758, 0.1364, 0.6136], ["Lu", 0.9922, 0.659, 0.5202], ["O", 0.2065, 0.0062, 0.9474], ["O", 0.1076, 0.1396, 0.6376], ["O", 0.3468, 0.2965, 0.6694], ["O", 0.9118, 0.454, 0.6573], ["O", 0.8146, 0.8831, 0.8438], ["O", 0.9671, 0.9917, 0.4924], ["O", 0.6713, 0.5151, 0.6957], ["O", 0.9657, 0.4771, 0.4871], ["O", 0.026, 0.8095, 0.5672], ["O", 0.3586, 0.8559, 0.9794], ["Lu", 0.2014, 0.8214, 0.911], ["Hf", 0.7644, 0.5406, 0.6282], ["O", 0.7055, 0.1685, 0.9108], ["O", 0.13, 0.143, 0.4627], ["O", 0.5958, 0.4618, 0.6118], ["O", 0.2403, 0.7491, 0.6274], ["O", 0.6231, 0.2474, 0.6572], ["Hf", 0.2476, 0.8251, 0.5649], ["O", 0.349, 0.1584, 0.8826], ["O", 0.6733, 0.9711, 0.6294], ["O", 0.3863, 0.5081, 0.5655], ["O", 0.9518, 0.8657, 0.7765], ["Lu", 0.171, 0.8703, 0.7957], ["O", 0.8663, 0.3742, 0.9841], ["O", 0.8839, 0.6097, 0.7436], ["O", 0.3129, 0.2254, 0.7855], ["Hf", 0.4265, 0.5522, 0.9121], ["O", 0.5277, 0.8342, 0.6903], ["O", 0.5383, 0.4248, 0.4986], ["Lu", 0.6804, 0.2516, 0.7762], ["Hf", 0.243, 0.4494, 0.6864], ["O", 0.6493, 0.624, 0.4671], ["Hf", 0.8629, 0.2111, 0.8914], ["O", 0.2456, 0.7847, 0.5002], ["O", 0.7915, 0.5873, 0.82], ["O", 0.7701, 0.9394, 0.9548], ["O", 0.3103, 0.9064, 0.8553], ["O", 0.5584, 0.4351, 0.8891], ["O", 0.3615, 0.0348, 0.6579], ["Lu", 0.3256, 0.8614, 0.6849], ["O", 0.0154, 0.8139, 0.9511], ["O", 0.5126, 0.2878, 0.7353], ["O", 0.8535, 0.6971, 0.8916], ["Hf", 0.7224, 0.8243, 0.6654], ["O", 0.1119, 0.6309, 0.4579], ["O", 0.6133, 0.112, 0.9897], ["O", 0.7285, 0.7833, 0.7315], ["Hf", 0.2265, 0.4247, 0.5559], ["Lu", 0.0691, 0.6325, 0.6236], ["Hf", 0.0007, 0.2991, 0.6314], ["Hf", 0.5344, 0.3901, 0.6783], ["O", 0.067, 0.8221, 0.8591], ["O", 0.3068, 0.7188, 0.7964], ["O", 0.6592, 0.6954, 0.6226], ["O", 0.2956, 0.4823, 0.9512], ["O", 0.5651, 0.665, 0.8739], ["O", 0.8076, 0.1737, 0.8262], ["O", 0.1334, 0.8767, 0.7107], ["Hf", 0.8907, 0.375, 0.5382], ["O", 0.2531, 0.002, 0.5712], ["O", 0.0124, 0.2336, 0.9421], ["O", 0.8486, 0.7637, 0.4906], ["O", 0.2448, 0.3471, 0.4944], ["O", 0.634, 0.132, 0.4618], ["O", 0.3105, 0.4671, 0.7517], ["Hf", 0.3786, 0.0726, 0.8275], ["O", 0.435, 0.8173, 0.5772], ["O", 0.7947, 0.2837, 0.4943], ["O", 0.4917, 0.6599, 0.9601], ["O", 0.8207, 0.3951, 0.8808], ["Hf", 0.9797, 0.7613, 0.7186], ["O", 0.8767, 0.0735, 0.5811], ["Hf", 0.962, 0.4505, 0.7223], ["O", 0.6892, 0.0371, 0.7596], ["Hf", 0.4436, 0.7678, 0.8392], ["O", 0.4636, 0.287, 0.961], ["O", 0.085, 0.4081, 0.7752], ["O", 0.3359, 0.2712, 0.5752], ["Hf", 0.8889, 0.9293, 0.5448], ["O", 0.8812, 0.6973, 0.6548], ["O", 0.5914, 0.1463, 0.5727], ["Hf", 0.8388, 0.0099, 0.7967], ["Lu", 0.9324, 0.4188, 0.8252], ["O", 0.962, 0.0439, 0.8916], ["O", 0.084, 0.6958, 0.7757], ["O", 0.4015, 0.535, 0.6668], ["Hf", 0.694, 0.5972, 0.7604], ["O", 0.159, 0.4427, 0.6235], ["O", 0.0493, 0.5656, 0.8425], ["O", 0.722, 0.5456, 0.9531], ["O", 0.4841, 0.9829, 0.5025], ["Hf", 0.0177, 0.0595, 0.6952], ["Hf", 0.1194, 0.2081, 0.7836], ["Hf", 0.8825, 0.8808, 0.9087], ["O", 0.9656, 0.1117, 0.7585], ["O", 0.3897, 0.966, 0.7488], ["Hf", 0.7385, 0.1464, 0.6201], ["O", 0.8986, 0.9166, 0.6867], ["Hf", 0.5688, 0.8857, 0.7547], ["Lu", 0.1463, 0.139, 0.896], ["O", 0.524, 0.2213, 0.8232], ["Lu", 0.516, 0.342, 0.56], ["O", 0.3338, 0.4759, 0.8405], ["O", 0.0858, 0.3322, 0.6938], ["O", 0.1008, 0.5918, 0.6949], ["O", 0.7099, 0.8959, 0.5427]]}, "structure_after_r2scan": {"lattice_angstrom": [[10.88, 0.0, 0.0], [0.0, 10.88, 0.0], [0.0, 0.0, 30.246]], "sites_fractional": [["Si", 0.0283, 0.0362, 0.4479], ["Si", 0.2237, 0.2528, 0.4521], ["Si", 0.017, 0.5154, 0.4381], ["Si", 0.2245, 0.7315, 0.4497], ["Si", 0.5245, 0.0259, 0.4532], ["Si", 0.7338, 0.2309, 0.4481], ["Si", 0.5468, 0.512, 0.4553], ["Si", 0.7462, 0.7272, 0.4517], ["Si", 0.1292, 0.3738, 0.3992], ["Si", 0.3761, 0.1349, 0.411], ["Si", 0.129, 0.8819, 0.4056], ["Si", 0.3838, 0.6202, 0.4132], ["Si", 0.6323, 0.3771, 0.4038], ["Si", 0.8779, 0.1275, 0.4039], ["Si", 0.6295, 0.8754, 0.4101], ["Si", 0.8717, 0.6278, 0.3997], ["Si", 0.9978, 0.2507, 0.3577], ["Si", 0.2567, 0.0064, 0.3615], ["Si", 0.0032, 0.7568, 0.3592], ["Si", 0.2596, 0.5062, 0.3605], ["Si", 0.4993, 0.2521, 0.3611], ["Si", 0.7507, 0.9975, 0.3609], ["Si", 0.5008, 0.7503, 0.3635], ["Si", 0.7509, 0.4985, 0.3572], ["Si", 0.125, 0.125, 0.3147], ["Si", 0.375, 0.375, 0.3147], ["Si", 0.125, 0.625, 0.3147], ["Si", 0.375, 0.875, 0.3147], ["Si", 0.625, 0.125, 0.3147], ["Si", 0.875, 0.375, 0.3147], ["Si", 0.625, 0.625, 0.3147], ["Si", 0.875, 0.875, 0.3147], ["Si", 0.0, 0.0, 0.2698], ["Si", 0.25, 0.25, 0.2698], ["Si", 0.0, 0.5, 0.2698], ["Si", 0.25, 0.75, 0.2698], ["Si", 0.5, 0.0, 0.2698], ["Si", 0.75, 0.25, 0.2698], ["Si", 0.5, 0.5, 0.2698], ["Si", 0.75, 0.75, 0.2698], ["Si", 0.125, 0.375, 0.2248], ["Si", 0.375, 0.125, 0.2248], ["Si", 0.125, 0.875, 0.2248], ["Si", 0.375, 0.625, 0.2248], ["Si", 0.625, 0.375, 0.2248], ["Si", 0.875, 0.125, 0.2248], ["Si", 0.625, 0.875, 0.2248], ["Si", 0.875, 0.625, 0.2248], ["Si", 0.0, 0.25, 0.1799], ["Si", 0.25, 0.0, 0.1799], ["Si", 0.0, 0.75, 0.1799], ["Si", 0.25, 0.5, 0.1799], ["Si", 0.5, 0.25, 0.1799], ["Si", 0.75, 0.0, 0.1799], ["Si", 0.5, 0.75, 0.1799], ["Si", 0.75, 0.5, 0.1799], ["Si", 0.125, 0.125, 0.1349], ["Si", 0.375, 0.375, 0.1349], ["Si", 0.125, 0.625, 0.1349], ["Si", 0.375, 0.875, 0.1349], ["Si", 0.625, 0.125, 0.1349], ["Si", 0.875, 0.375, 0.1349], ["Si", 0.625, 0.625, 0.1349], ["Si", 0.875, 0.875, 0.1349], ["Si", 0.9976, 0.0027, 0.0886], ["Si", 0.2468, 0.2497, 0.0875], ["Si", 0.0009, 0.4998, 0.0882], ["Si", 0.2466, 0.7525, 0.0928], ["Si", 0.4979, 0.9967, 0.09], ["Si", 0.7531, 0.2483, 0.0893], ["Si", 0.5014, 0.4976, 0.0902], ["Si", 0.7504, 0.7479, 0.0882], ["Si", 0.1211, 0.3732, 0.04], ["Si", 0.37, 0.1174, 0.0439], ["Si", 0.1269, 0.8764, 0.0464], ["Si", 0.3641, 0.6206, 0.0506], ["Si", 0.6269, 0.3739, 0.045], ["Si", 0.8724, 0.1211, 0.0406], ["Si", 0.6151, 0.8653, 0.0441], ["Si", 0.8779, 0.6262, 0.0415], ["Si", 0.9735, 0.2699, 0.9946], ["Si", 0.2669, 0.9707, 0.9974], ["Si", 0.0307, 0.7353, 0.9999], ["Si", 0.2313, 0.5243, 0.0002], ["Si", 0.5195, 0.223, 0.0048], ["Si", 0.7201, 0.0072, 0.0007], ["Si", 0.4624, 0.7542, 0.0035], ["Si", 0.7688, 0.4802, 0.9994], ["O", 0.1437, 0.5962, 0.5569], ["Lu", 0.462, 0.6273, 0.6101], ["O", 0.8837, 0.1688, 0.6663], ["O", 0.5918, 0.4456, 0.787], ["Hf", 0.1964, 0.5516, 0.8009], ["O", 0.8109, 0.3154, 0.5961], ["O", 0.1727, 0.057, 0.822], ["O", 0.1694, 0.1179, 0.726], ["O", 0.0434, 0.3153, 0.5638], ["O", 0.0359, 0.2509, 0.8468], ["O", 0.8293, 0.3652, 0.7614], ["Hf", 0.4239, 0.3714, 0.7953], ["O", 0.1385, 0.6375, 0.9828], ["Lu", 0.5304, 0.2408, 0.899], ["Hf", 0.9333, 0.7124, 0.8282], ["O", 0.5128, 0.9285, 0.8214], ["Lu", 0.361, 0.1442, 0.7181], ["Hf", 0.5492, 0.9563, 0.5619], ["O", 0.3272, 0.682, 0.8911], ["O", 0.5505, 0.7088, 0.7846], ["O", 0.8734, 0.546, 0.5707], ["Hf", 0.7178, 0.5525, 0.8888], ["Hf", 0.2679, 0.1288, 0.6123], ["Lu", 0.9864, 0.6562, 0.5197], ["O", 0.2051, 0.9996, 0.9483], ["O", 0.1026, 0.1345, 0.6377], ["O", 0.3415, 0.2921, 0.6695], ["O", 0.9016, 0.4459, 0.6583], ["O", 0.8112, 0.8792, 0.845], ["O", 0.9641, 0.9894, 0.493], ["O", 0.6634, 0.5076, 0.6971], ["O", 0.9633, 0.4739, 0.4878], ["O", 0.0188, 0.8054, 0.5678], ["O", 0.3601, 0.8546, 0.9816], ["Lu", 0.1989, 0.8135, 0.9129], ["Hf", 0.7593, 0.5336, 0.6275], ["O", 0.7009, 0.1626, 0.9108], ["O", 0.1266, 0.1418, 0.4644], ["O", 0.5901, 0.4545, 0.6115], ["O", 0.2329, 0.7431, 0.6283], ["O", 0.6233, 0.2429, 0.659], ["Hf", 0.2403, 0.8154, 0.5645], ["O", 0.3447, 0.1506, 0.8832], ["O", 0.6693, 0.9661, 0.6318], ["O", 0.3806, 0.5016, 0.5661], ["O", 0.9452, 0.8567, 0.7774], ["Lu", 0.1689, 0.8621, 0.797], ["O", 0.8661, 0.3717, 0.9848], ["O", 0.8791, 0.6039, 0.7444], ["O", 0.3068, 0.2175, 0.7858], ["Hf", 0.4337, 0.5527, 0.9178], ["O", 0.5185, 0.8279, 0.6911], ["O", 0.5327, 0.4256, 0.4984], ["Lu", 0.6742, 0.2441, 0.7766], ["Hf", 0.2367, 0.4447, 0.685], ["O", 0.6441, 0.6243, 0.4686], ["Hf", 0.859, 0.2039, 0.8921], ["O", 0.2439, 0.7826, 0.4999], ["O", 0.7871, 0.5807, 0.8208], ["O", 0.7695, 0.9365, 0.9562], ["O", 0.3067, 0.8992, 0.8572], ["O", 0.5568, 0.4323, 0.8909], ["O", 0.353, 0.0298, 0.6577], ["Lu", 0.3188, 0.8555, 0.6841], ["O", 0.012, 0.8086, 0.9522], ["O", 0.5065, 0.281, 0.7354], ["O", 0.8513, 0.6917, 0.8921], ["Hf", 0.7175, 0.8173, 0.6663], ["O", 0.1081, 0.6297, 0.4585], ["O", 0.6143, 0.1106, 0.9906], ["O", 0.7193, 0.7757, 0.7323], ["Hf", 0.2196, 0.4217, 0.5554], ["Lu", 0.0599, 0.6283, 0.623], ["Hf", 0.9933, 0.2926, 0.6313], ["Hf", 0.529, 0.3835, 0.6782], ["O", 0.0647, 0.8137, 0.8601], ["O", 0.3021, 0.7096, 0.7997], ["O", 0.6529, 0.6879, 0.6239], ["O", 0.301, 0.4827, 0.9554], ["O", 0.5656, 0.6622, 0.8762], ["O", 0.802, 0.1654, 0.8267], ["O", 0.1284, 0.873, 0.7115], ["Hf", 0.8864, 0.371, 0.5381], ["O", 0.2444, 0.9925, 0.5716], ["O", 0.0108, 0.2284, 0.9435], ["O", 0.841, 0.7631, 0.4922], ["O", 0.2419, 0.3444, 0.4945], ["O", 0.6297, 0.1309, 0.4635], ["O", 0.3027, 0.4611, 0.7507], ["Hf", 0.3732, 0.0651, 0.8281], ["O", 0.4283, 0.8108, 0.5777], ["O", 0.7884, 0.2808, 0.4952], ["O", 0.5, 0.6636, 0.9635], ["O", 0.8183, 0.3879, 0.8817], ["Hf", 0.977, 0.7541, 0.7193], ["O", 0.8713, 0.0699, 0.5814], ["Hf", 0.9552, 0.445, 0.7223], ["O", 0.6817, 0.0284, 0.7604], ["Hf", 0.4411, 0.7601, 0.8414], ["O", 0.4629, 0.2816, 0.961], ["O", 0.0787, 0.3984, 0.7752], ["O", 0.327, 0.2673, 0.5757], ["Hf", 0.8834, 0.9259, 0.5447], ["O", 0.8747, 0.6908, 0.6556], ["O", 0.5818, 0.1409, 0.5745], ["Hf", 0.8323, 0.0021, 0.797], ["Lu", 0.9274, 0.4117, 0.8252], ["O", 0.96, 0.0371, 0.8929], ["O", 0.0817, 0.6894, 0.7756], ["O", 0.3955, 0.5314, 0.6669], ["Hf", 0.6884, 0.5894, 0.7612], ["O", 0.1511, 0.4405, 0.6228], ["O", 0.0443, 0.5583, 0.8423], ["O", 0.7202, 0.54, 0.9539], ["O", 0.4802, 0.9801, 0.5021], ["Hf", 0.0118, 0.053, 0.6955], ["Hf", 0.1137, 0.2, 0.7842], ["Hf", 0.8794, 0.8753, 0.91], ["O", 0.9602, 0.1036, 0.7591], ["O", 0.3805, 0.9596, 0.7501], ["Hf", 0.7313, 0.1399, 0.6199], ["O", 0.8933, 0.9091, 0.6882], ["Hf", 0.5608, 0.8772, 0.7555], ["Lu", 0.1416, 0.1325, 0.8974], ["O", 0.5184, 0.2154, 0.8234], ["Lu", 0.5079, 0.338, 0.5583], ["O", 0.3257, 0.4657, 0.8391], ["O", 0.0796, 0.3285, 0.6929], ["O", 0.0932, 0.5869, 0.6948], ["O", 0.703, 0.8937, 0.5446]]}, "definitions": "The barrier for holes is the channel's valence edge less the insulator's, and that for electrons is the insulator's conduction edge less the channel's. By our own rule, the glass's valence edge passes over one filled level for every 20 anions, which in oxides usually puts it 0.2 to 0.7 eV under the highest, and with nitrogen can put it further. Its conduction edge passes over up to as many empty levels that are spread over fewer than ten atoms.", "run_times": ["r²SCAN and HSE06 on the channel's crystal in our DFT code (8 atoms): 26 s on 16 vCPUs (Intel Xeon).", "melt, quench and vibrations of the glass with PET-MAD, 6 runs (97 atoms): 1,562 to 2,015 s each on 4 vCPUs (AMD EPYC).", "r²SCAN relaxation of the glass in our DFT code, 6 runs (97 atoms): 125 to 621 s each on 16 vCPUs (AMD EPYC, Intel Xeon).", "levels of the glass in our DFT code, once with HSE06 and twice with dielectric-dependent PBE0, 6 runs (97 atoms): 399 to 731 s each on 16 vCPUs (AMD EPYC, Intel Xeon).", "melt and quench of the insulator on the channel with PET-MAD, 10 runs (218 atoms): 558 to 1,897 s each on 16 vCPUs (AMD EPYC, Intel Xeon).", "r²SCAN relaxation of the stack in our DFT code, 10 runs (218 atoms): 153 to 348 s each on 16 vCPUs (AMD EPYC, Intel Xeon)."]}